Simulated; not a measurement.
{"what": "Modifying a surface, as before an etch: added HCl, on a rearranged form of amorphous Si₃N₄ with NH₂ and NH", "coverage": "4 HCl molecules in the cell, which is 3.4 per nm²", "series": "The coverage changes, through 1, 2, 4, 6 and 8 in the cell.", "method": "Plane-wave PAW DFT in our DFT code, with a smooth cutoff centred on 570 eV, a Γ-centred 2×2 mesh, a dipole correction, and Gaussian smearing of 0.02 eV, extrapolated to zero. Slabs and gases were relaxed in r²SCAN+rVV10. RPBE, rev-vdW-DF2 and HSE06 are single points on the r²SCAN+rVV10 structures and lattice, and of those only rev-vdW-DF2 has dispersion. The cell keeps the untreated lattice, so a modified layer can be strained. Energies have no zero-point, thermal or spin–orbit terms, and none is a barrier. Each slab's energy had a search for lower electronic states, spin-polarised ones included (a lighter one in HSE06). Each gas is the lowest of a few shapes, in each functional's own lowest spin, which needn't be the measured ground state.", "starting_surface": "H₂₈N₄₆Si₃₁, over 116.4 Å². The slab was cut from a glass that learned NEP potentials quenched from the melt, and that r²SCAN+rVV10 relaxed to zero stress. Its lower part is held, and the cut bonds there are capped with H. The learned PET-MAD-S 1.6 annealed both the glass and the slab's top, and r²SCAN+rVV10 then chose among several forms. This is one patch of 1.2 nm² of one glass, whose sites differ from each other and from other patches'. Its top has tetrahedra that share an edge, which may be unusually reactive. All that, and any count in its name, describes the surface as it was first made. A further search with nothing added, on learned potentials and then in DFT, found a rearranged form, which is the start here. Its energy against the first, in eV a cell, is -2.94 in r²SCAN+rVV10, -3.68 in RPBE and -2.88 in rev-vdW-DF2. Back bonds broken: 8 Si–N. New ones: 6 Si–N. It has 4 more NH and 2 fewer NH₂. Pairs of tetrahedra that share an edge, which may be unusually reactive: 7, against 5 at first. Atoms other than H, N, O, S and halogens that lie over 1.2 Å from the first places that they best match: 5 Si (up to 2.5 Å; 2 lifted, by up to 2.4). Its top, from which heights count, lies 0.6 Å above the first form's. A real surface needn't have this form.", "search": "Basin hopping with short anneals, on the learned potentials PET-MAD-XS and PET-MAD-S (1.6), which have no spin, tried 6,067 structures, with the added atoms on the surface, in its bonds and beneath it. From the lowest, 200 more were tried on another learned potential. The lowest from a search that began on the surface as it was first made was a start and a candidate too. The lowest structures at a neighbouring coverage (after a further search) and with other added elements were also tried here, first on a learned potential. The surface's own atoms could move, but none was added or lost. A structure didn't count if a molecule had come off (but for a hydride that hydrogen bonds hold), if two like added atoms had bonded, if one lay among the held atoms, or if it stood over 6 Å above the starting top. DFT calculated 21 of them and relaxed 12, with PET-MAD-S choosing the optimiser's steps. The lowest in this cell needn't be the real surface's form, nor one that it can reach.", "known_errors": "This surface's values haven't been checked against measurements. On elemental metals, r²SCAN+rVV10 overbound 14 measured adatoms by a mean 12% of their bonds (0.41 eV), and RPBE erred by 5%. Against nine measured enthalpies of reactions among main-group gases, the bare electronic energies were off by a mean 2% (0.16 eV) in r²SCAN+rVV10, 8% in RPBE, 5% in rev-vdW-DF2 and 2% in HSE06. Against four of tungsten's fluorides, which also lack spin–orbit coupling, r²SCAN+rVV10 overbound by a mean 7% (0.9 eV). Removal energies haven't been checked against measurements, and aren't etch rates. They can jump by several eV between coverages, with how well the hole heals. Of about 1,600 whose remaining atoms another calculation also reached, a fifth were over 10% lower with the rest in its lowest known form. RPBE's removal energies can be far below the others'. In one test each on Si, TiN and HfO₂, relaxing the slabs in RPBE at its own volume raised them by 1, 5 and 19% (up to 0.65 eV), which closed under a fifth of that difference. A second search, twice as hard and from another seed, ended over 0.05 eV a cell above or below the first in 3 of 78 plain overlayers, and in 33 of 76 rebuilt layers. Those 33 differed by a median 3% of the mean reaction energy (0.04 eV), and four by over 10%. On the same structures and one k-point, VASP differed from our DFT code by a mean 0.7% in both 173 reaction energies (0.01 eV) and 100 removal energies (0.03 eV). Lower structures can still have been missed. A rebuilt layer's shift of levels depends on the structure that its search ended in, which all the methods share. In 76 such layers a second search moved it by a mean 22% (0.24 eV) in r²SCAN+rVV10, and by up to 2 eV, with a change of sign. It moved 78 plain overlayers' shifts by a mean 4%, and seven of those by 0.05 to 0.5 eV.", "lowest_structure_in_r²SCAN+rVV10": "Back bonds broken in the cell: 4 (3 of them to the starting surface's bridging OH, NHₓ or F). Added atoms that lie beneath a neighbour, other than H on N, O or a halogen: 0. Atoms other than H, N, O, S and halogens that lie over 1.2 Å from the starting places that they best match: 1 Si (up to 1.5 Å). Still whole: 0 of the 4 HCl. New bonds among the surface's own atoms: 2 Si–N. New bonds to the starting surface's terminal groups aren't counted, though those can take part. Formed, and still on the surface: 2 NH₃ (2 bonded to an atom of the surface).", "reaction_energies_eV (negative is downhill)": [{"reaction": "HCl(g) → HCl(surface, split or whole)", "mean_from_the_starting_surface": {"r²SCAN+rVV10": -1.46, "RPBE": -0.78, "rev-vdW-DF2": -1.33, "HSE06": -1.18}, "methods_on_its_sign": "they agree", "mean_from_2_to_4_in_the_cell": {"r²SCAN+rVV10": -1.15, "RPBE": -0.52, "rev-vdW-DF2": -1.09, "HSE06": -0.85}}], "taking_off_an_atom": {"about": "The energy to take one atom of the surface into the gas, alone or with ligands from within 5 Å. PET-MAD-S ranked up to 12 unlike atoms that have enough within that reach, mostly with only their own and the nearest others, and DFT relaxed what the easiest of those left behind. That had no further search, so each value is an upper bound on its reaction's energy in this cell. A lone atom was taken from a modified site. Bonds and moves are net changes, since a like atom can drop into the hole. Only these products were tried.", "from_this_surface": [{"leaves_as": "NH₃(g)", "its_unpaired_electrons_in_r²SCAN+rVV10": 0, "energy_eV": {"r²SCAN+rVV10": 0.9, "RPBE": 0.36, "rev-vdW-DF2": 0.85, "HSE06": 0.67}, "methods_on_the_sign": "they agree", "bonds_cut": {"Si–N": 1}, "net_bonds_gained_by_the_rest": {"Si–Cl": 1}, "its_ligands": "It had 3 of its 3 ligands already.", "atoms_tried": 12, "largest_move_of_the_rest_Å": 2.75}]}, "the_modified_layer": {"about": "All in r²SCAN+rVV10, as means over each group. For the surface's own atoms, two numbers are the values before and after the modification. Bonds are judged by distance. A back bond joins two of the starting surface's atoms, other than H and terminal groups, and counts as broken once it's 25% longer or another atom has gone into it. ICOHP (more negative for a stronger covalent bond, and not a bond energy) and the bond order ICOBI come from our DFT code's own, still provisional projection, and compare only between bonds of the same elements. Bader's charges are left out where their basins are in doubt. Löwdin's depend on the projection, and show only trends.", "added_atoms": [{"atoms": "2 Cl, held by hydrogen bonds alone", "Bader_charge_e": -0.76, "Löwdin_charge_e": -0.62}, {"atoms": "2 Cl, bonded to 1 Si", "height_over_those_Å": 1.1, "Bader_charge_e": -0.79, "Löwdin_charge_e": -0.24, "Cl–Si": {"length_Å": 2.057, "ICOHP_eV": -7.45, "ICOBI": 0.86}}, {"atoms": "4 H, bonded to 1 N", "height_over_those_Å": 0.31, "Bader_charge_e": 0.44, "Löwdin_charge_e": 0.33, "H–N": {"length_Å": 1.026, "range_Å": [1.01, 1.06], "ICOHP_eV": -8.66, "ICOBI": 0.81}}], "lowest_and_highest_added_atom_over_the_starting_top_Å": [-3.07, 0.1], "mean_distance_to_the_nearest_like_added_atom_Å": {"H": 3.02, "Cl": 3.47}, "the_surface's_atoms": [{"atoms": "2 N, bonded to 1 H of the added atoms", "rise_Å": 0.26, "Bader_charge_e": [-2.18, -1.84], "change_of_Löwdin_charge_e": 0.06, "back_bonds_an_atom": {"before": 2.5, "kept": 1.5, "broken": 1.0}, "kept_back_bonds": {"to": "Si", "length_Å": [1.782, 1.697], "ICOHP_eV": [-7.76, -8.71], "ICOBI": [0.803, 0.863]}}, {"atoms": "1 N, bonded to 2 H of the added atoms", "rise_Å": -0.09, "Bader_charge_e": [-1.98, -1.46], "change_of_Löwdin_charge_e": 0.28, "back_bonds_an_atom": {"before": 2.0, "kept": 1.0, "broken": 1.0}, "kept_back_bonds": {"to": "Si", "length_Å": [1.747, 1.831], "ICOHP_eV": [-7.71, -6.25], "ICOBI": [0.801, 0.613]}}, {"atoms": "1 Si, bonded to 2 Cl of the added atoms", "rise_Å": 0.88, "Bader_charge_e": [3.21, 3.13], "change_of_Löwdin_charge_e": -0.19, "back_bonds_an_atom": {"before": 3.0, "kept": 2.0, "broken": 1.0}, "kept_back_bonds": {"to": "N", "length_Å": [1.727, 1.708], "ICOHP_eV": [-8.12, -8.25], "ICOBI": [0.788, 0.856]}}], "broken_back_bonds_in_the_cell": 4, "held_by_hydrogen_bonds_alone": {"Cl⁻": 2}}, "levels_eV": {"about": "The edges are the highest filled and lowest empty levels on the mesh, from the vacuum over the top face. The whole slab's are often states of its untreated back, so the upper half's take only levels with a third or more of their weight above about the starting slab's middle, and can jump by 1 eV or more as a level crosses that share. They are a thin slab's, which may be surface states, and aren't the bulk's ionisation energy or electron affinity.", "edges": {"r²SCAN+rVV10": {"before": {"whole_slab": [-4.54, -0.8], "upper_half": [-4.82, -0.8]}, "after": {"whole_slab": [-6.25, -1.88], "upper_half": [-6.81, -1.88]}}, "HSE06": {"before": {"whole_slab": [-5.15, -0.81], "upper_half": [-5.43, -0.81]}, "after": {"whole_slab": [-6.9, -1.82], "upper_half": [-7.38, -1.64]}}}, "rise_of_the_vacuum_level_over_the_held_atoms'_potential": {"r²SCAN+rVV10": 1.8, "RPBE": 1.77, "rev-vdW-DF2": 1.74, "HSE06": 1.84}}, "other_structures": {"others_that_r²SCAN+rVV10_relaxed_to_within_0.01_to_0.2_eV_a_cell": 2, "some_with_other_sites_or_bonds (which needn't be the next lowest)": [{"r²SCAN+rVV10_energy_above_this_one_eV_a_cell": 0.2, "added_atoms": "4 H bonded to 1 N; 3 Cl bonded to 1 Si; 1 Cl held by hydrogen bonds alone. Broken bonds of the surface's own: 5. New ones: 2."}, {"r²SCAN+rVV10_energy_above_this_one_eV_a_cell": 1.49, "added_atoms": "4 H bonded to 1 N; 3 Cl bonded to 1 Si; 1 Cl held by hydrogen bonds alone. Broken bonds of the surface's own: 0."}]}, "structure": {"about": "Relaxed in r²SCAN+rVV10, in Cartesian Å, and without its 46 deepest atoms.", "cell": [[10.728, 0.0, 0.0], [0.593, 10.854, 0.0], [0.0, 0.0, 29.0]], "added": ["H 2.32 2.37 12.22", "Cl 7.13 1.98 12.14", "Cl 10.71 3.92 11.94", "Cl 8.64 9.87 11.69", "Cl 5.22 4.48 10.58", "H 3.21 4.89 10.42", "H 2.07 6.08 10.13", "H 8.67 9.59 9.05"], "others": ["H 4.67 0.23 11.63", "N 2.91 2.05 11.47", "H 3.75 2.62 11.41", "H 0.13 2.14 11.10", "H 0.25 0.44 10.98", "H 7.52 7.50 10.94", "H 1.56 4.70 10.91", "Si 6.85 0.46 10.81", "N 5.21 0.06 10.80", "H 9.04 3.38 10.50", "N 0.43 1.32 10.50", "H 6.45 6.44 10.22", "N 2.20 5.07 10.16", "N 7.02 7.28 10.08", "Si 2.17 1.53 10.04", "H 7.49 3.71 10.02", "N 8.41 3.38 9.70", "H 10.60 1.33 9.61", "H 5.94 8.56 9.59", "N 3.23 10.77 9.57", "Si 4.94 10.62 9.35", "N 7.33 0.70 9.17", "H 8.62 5.16 9.03", "H 10.25 4.15 8.93", "N 5.43 9.08 8.84", "N 9.08 8.69 8.81", "N 2.35 2.64 8.71", "Si 7.98 7.39 8.66", "Si 8.30 2.07 8.62", "Si 1.81 4.32 8.54", "H 5.05 3.89 8.47", "N 8.80 5.95 8.41", "Si 2.48 9.84 8.29", "N 0.81 10.09 8.22", "N 10.89 4.47 8.20", "N 4.71 1.01 8.16", "N 3.03 8.16 8.13", "N 9.85 1.69 8.00", "Si 10.38 8.90 7.74", "H 10.30 2.56 7.69", "Si 4.73 8.00 7.68", "Si 6.35 0.89 7.66", "Si 3.69 2.28 7.59", "N 11.12 7.35 7.58", "N 4.62 3.69 7.56", "Si 10.18 5.88 7.46", "N 2.44 5.46 7.39", "N 7.28 2.29 7.28", "N 5.06 6.33 7.25", "N 7.17 7.61 7.13", "Si 2.02 7.16 7.12", "Si 10.33 0.37 6.97", "Si 4.02 5.09 6.84", "N 3.01 10.45 6.81", "N 9.93 9.96 6.37", "N 7.12 10.65 6.33", "Si 6.48 6.26 6.24", "Si 6.75 8.98 6.16", "N 5.04 8.77 6.13"]}, "run_times": ["r²SCAN+rVV10 relaxation of the starting surface in our DFT code, with other functionals' single points, 2 runs (105 atoms): 274 to 1,083 s each on 16 vCPUs (AMD EPYC).", "r²SCAN+rVV10 relaxations of a gas in our DFT code, with other functionals' single points, 2 runs (2 to 4 atoms): 56 to 291 s each on 8 vCPUs (AMD EPYC).", "relaxations with the treatment undone, on the learned potential PET-MAD-S (1.6): 63 s on 16 vCPUs (AMD EPYC 9755).", "HSE06 single points in our DFT code, from r²SCAN+rVV10's states, 2 runs (105 to 113 atoms): 25 to 42 s each on one H100.", "basin hopping on the learned potentials PET-MAD-XS and PET-MAD-S (1.6), 8 runs (113 atoms): 1,566 to 3,204 s each on 16 vCPUs (AMD EPYC, Intel Xeon).", "random changes to structures, with no calculation: 7 s on 4 vCPUs (Intel Xeon).", "relaxations with a learned potential, and not DFT, 9 runs (113 atoms): 1 to 27 s each on one shared H100.", "r²SCAN+rVV10 relaxations of a coverage's candidates in our DFT code, with other functionals' single points (113 atoms): 2,157 s on 16 vCPUs (AMD EPYC 9755).", "r²SCAN+rVV10 relaxations of the surfaces that products leave behind, in our DFT code, with other functionals' single points (109 atoms): 488 s on 16 vCPUs (Intel Xeon 6975P-C)."]}